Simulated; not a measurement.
{"material": "amorphous Ca₀.₆Ta₀.₄O₁.₆ on GaN", "family": "amorphous insulators on GaN and silicon carbide", "design": {"channel": "GaN", "host": "Ca", "guest": "Ta", "share": 0.4, "nitrogen": 0}, "what": "one cell of amorphous Ca₀.₆Ta₀.₄O₁.₆", "formula": "Ca24Ta16O64", "method": "Quenched from the melt with the learned potential PET-MAD, which also gave the vibrations, and relaxed with its cell in r²SCAN (our DFT code). The gap with vibrations is from one snapshot, so its difference from the gap at rest is noisy. A gap is at Γ. It passes over one filled level for every 20 anions, and up to as many empty ones that are spread over fewer than ten atoms. The optical permittivity is from r²SCAN in VASP.", "check_against_measurements": {"summary": "Barriers for holes were compared with 18 photoemission values from three groups, mostly of simple oxides on GaN. A change of insulator within one group's values was 0.63 eV off, against 1.03 eV for predicting no change, but among the metal oxides alone it was hardly better than predicting no change. Barriers for electrons failed the same check (1.6 eV off, no better than no change), and oxynitrides, the interface's own dipole and the other properties are unchecked.", "properties": {"barrier for holes": {"bar": "missed, with an error in a change of 0.63 eV, where 0.5 was allowed and predicting no change gives 1.03", "least_change_taken_as_resolved": "0.65 eV"}}, "failed": {"barrier for electrons": "an error in a change of 1.63 eV, against a bar of 0.50 and 1.60 for predicting no change"}}, "known_limit": "Against 12 measured cases on GaN and SiC, ten of this method's conduction edges were within about 0.8 eV, as often high as low. MgO's was about 3 eV too low, and that of an oxide of Al and Ti 1.5 eV too high. So a change in the barrier for electrons between insulators was no better than predicting none.", "caveats": ["By our own rule, a cell is partly crystallised if its cations' strongest Bragg peak is over half a perfect crystal's. Glassy ones have 0.15 to 0.4 of it, and some lie between.", "The hybrid's gaps of these glasses can miss those of real films by about 2 eV either way. Silica's is 9.9 eV against a measured 8.9 (Afanas'ev and Stesmans, 2000), and MgO's barriers on GaN are 2.3 eV for holes and 0.1 for electrons, against a measured 1.2 and 2.8 (Supardan and colleagues, 2019)."], "quench_ps": 13.8, "partly_crystallised": false, "density_g_cm3": 5.262, "optical_permittivity_zz": 3.392, "gap_ev": {"r2scan": 4.486, "hse06": 5.566, "dielectric_dependent_pbe0": 6.751, "dielectric_dependent_pbe0_with_vibrations": 6.428}, "cations": {"Ca": {"anions_around": 6.125, "median_bond_angstrom": 2.363}, "Ta": {"anions_around": 5.438, "median_bond_angstrom": 1.933}}, "largest_force_left_ev_angstrom": 0.031, "structure_from_learned_potential": {"lattice_angstrom": [[11.653, 0.0, 0.0], [0.0, 11.653, 0.0], [0.0, 0.0, 11.653]], "sites_fractional": [["O", 0.6626, 0.3992, 0.2904], ["Ca", 0.8081, 0.1639, 0.2177], ["Ca", 0.7111, 0.1859, 0.5181], ["Ca", 0.8413, 0.5855, 0.5074], ["O", 0.2606, 0.2821, 0.8631], ["O", 0.0221, 0.2557, 0.569], ["O", 0.0849, 0.9785, 0.9334], ["Ca", 0.9165, 0.9507, 0.0001], ["Ca", 0.1205, 0.8675, 0.7818], ["Ta", 0.1066, 0.5908, 0.6981], ["O", 0.8572, 0.5111, 0.6951], ["O", 0.9299, 0.9099, 0.7115], ["Ca", 0.3172, 0.2988, 0.4253], ["Ta", 0.979, 0.8912, 0.267], ["O", 0.8198, 0.5667, 0.0813], ["O", 0.6972, 0.5757, 0.8481], ["O", 0.0423, 0.622, 0.5511], ["O", 0.669, 0.7512, 0.0665], ["Ca", 0.6161, 0.7561, 0.8665], ["O", 0.9208, 0.0135, 0.1774], ["Ta", 0.4695, 0.7696, 0.1113], ["Ca", 0.099, 0.3689, 0.1569], ["O", 0.5746, 0.3901, 0.8064], ["O", 0.6698, 0.9954, 0.4554], ["O", 0.8352, 0.3517, 0.889], ["Ta", 0.2009, 0.4366, 0.9194], ["O", 0.9118, 0.9379, 0.4029], ["Ta", 0.0123, 0.3124, 0.4223], ["O", 0.4314, 0.4237, 0.3225], ["Ca", 0.58, 0.5104, 0.0104], ["O", 0.5531, 0.2213, 0.4065], ["O", 0.29, 0.0819, 0.008], ["Ta", 0.3507, 0.6664, 0.833], ["O", 0.3807, 0.3071, 0.6506], ["O", 0.5147, 0.6252, 0.1828], ["O", 0.6134, 0.1337, 0.1825], ["O", 0.6532, 0.5418, 0.5718], ["Ca", 0.6525, 0.9564, 0.0971], ["O", 0.6653, 0.8434, 0.6923], ["O", 0.4539, 0.6593, 0.9646], ["O", 0.3637, 0.4734, 0.8449], ["Ta", 0.7254, 0.852, 0.4138], ["Ca", 0.4528, 0.1732, 0.0622], ["O", 0.2521, 0.6487, 0.6828], ["Ta", 0.2922, 0.9955, 0.5704], ["O", 0.1284, 0.947, 0.264], ["Ca", 0.1845, 0.2474, 0.6748], ["O", 0.3606, 0.9356, 0.4382], ["O", 0.1137, 0.2488, 0.3141], ["Ca", 0.3966, 0.9833, 0.8564], ["O", 0.5242, 0.3458, 0.0995], ["O", 0.091, 0.1969, 0.0497], ["Ta", 0.4236, 0.3233, 0.798], ["O", 0.0444, 0.416, 0.9688], ["O", 0.7418, 0.0929, 0.7017], ["O", 0.195, 0.5959, 0.893], ["O", 0.8668, 0.2492, 0.3853], ["O", 0.256, 0.1441, 0.526], ["O", 0.7541, 0.9212, 0.8998], ["Ca", 0.8328, 0.4499, 0.2411], ["O", 0.9311, 0.7855, 0.1307], ["O", 0.9536, 0.4672, 0.3933], ["O", 0.4173, 0.9656, 0.6654], ["O", 0.734, 0.3224, 0.6651], ["O", 0.0502, 0.7425, 0.3532], ["Ca", 0.5044, 0.0438, 0.3373], ["Ca", 0.8929, 0.5512, 0.8982], ["Ca", 0.3255, 0.553, 0.2032], ["Ta", 0.1621, 0.1158, 0.9134], ["O", 0.1583, 0.4264, 0.4575], ["O", 0.7695, 0.6294, 0.3037], ["Ca", 0.5784, 0.5702, 0.3627], ["Ta", 0.9356, 0.2591, 0.9786], ["O", 0.2961, 0.8132, 0.8518], ["Ca", 0.2545, 0.8151, 0.3245], ["O", 0.4751, 0.6904, 0.7372], ["Ca", 0.5049, 0.8079, 0.5906], ["O", 0.0293, 0.2086, 0.8397], ["O", 0.2607, 0.425, 0.0646], ["O", 0.1208, 0.5367, 0.2372], ["Ca", 0.6874, 0.2208, 0.8384], ["Ta", 0.532, 0.3081, 0.2648], ["O", 0.3181, 0.7512, 0.1533], ["Ca", 0.9958, 0.8277, 0.5384], ["O", 0.908, 0.3112, 0.1328], ["O", 0.4862, 0.1836, 0.8636], ["O", 0.0172, 0.6863, 0.7859], ["O", 0.8155, 0.7709, 0.518], ["O", 0.2668, 0.6328, 0.389], ["O", 0.1092, 0.4343, 0.7434], ["Ta", 0.6962, 0.478, 0.7098], ["O", 0.7608, 0.857, 0.2525], ["O", 0.3812, 0.1933, 0.2486], ["O", 0.5055, 0.8864, 0.9857], ["Ca", 0.2022, 0.1119, 0.1984], ["Ta", 0.7901, 0.7041, 0.161], ["Ca", 0.9263, 0.3294, 0.7136], ["O", 0.1693, 0.8955, 0.5921], ["O", 0.5105, 0.8862, 0.2143], ["O", 0.5941, 0.7628, 0.4252], ["Ta", 0.7773, 0.9432, 0.7419], ["O", 0.2227, 0.0675, 0.766], ["O", 0.8313, 0.1375, 0.9867], ["Ta", 0.1186, 0.5776, 0.3902]]}, "structure_after_r2scan": {"lattice_angstrom": [[11.435, -0.17, -0.18], [-0.17, 11.234, 0.233], [-0.18, 0.233, 12.001]], "sites_fractional": [["O", 0.6552, 0.3866, 0.3424], ["Ca", 0.8415, 0.1093, 0.277], ["Ca", 0.6952, 0.2226, 0.4985], ["Ca", 0.8552, 0.5796, 0.4841], ["O", 0.2607, 0.2802, 0.8678], ["O", 0.0178, 0.2585, 0.5777], ["O", 0.0543, 0.9505, 0.9374], ["Ca", 0.879, 0.918, 0.0072], ["Ca", 0.1108, 0.8607, 0.7807], ["Ta", 0.0713, 0.5765, 0.7007], ["O", 0.8755, 0.5064, 0.682], ["O", 0.9481, 0.9147, 0.6692], ["Ca", 0.343, 0.3137, 0.458], ["Ta", 0.0005, 0.869, 0.253], ["O", 0.7809, 0.5586, 0.0837], ["O", 0.7135, 0.5944, 0.8323], ["O", 0.0477, 0.6169, 0.5473], ["O", 0.6911, 0.8033, 0.0479], ["Ca", 0.6229, 0.7791, 0.8478], ["O", 0.9515, 0.0009, 0.1626], ["Ta", 0.4951, 0.7853, 0.0918], ["Ca", 0.0819, 0.3725, 0.1682], ["O", 0.576, 0.4069, 0.8003], ["O", 0.7034, 0.0166, 0.4329], ["O", 0.82, 0.3466, 0.893], ["Ta", 0.1861, 0.4271, 0.9282], ["O", 0.9363, 0.9396, 0.3756], ["Ta", 0.0229, 0.3099, 0.4284], ["O", 0.4288, 0.4302, 0.3174], ["Ca", 0.6025, 0.507, 0.9857], ["O", 0.511, 0.2166, 0.4211], ["O", 0.2685, 0.0728, 0.0161], ["Ta", 0.3465, 0.6686, 0.8424], ["O", 0.3716, 0.3241, 0.6541], ["O", 0.5796, 0.657, 0.1781], ["O", 0.6335, 0.1648, 0.2236], ["O", 0.6554, 0.5634, 0.5695], ["Ca", 0.634, 0.0208, 0.0903], ["O", 0.6671, 0.8612, 0.6517], ["O", 0.475, 0.6647, 0.9623], ["O", 0.3642, 0.4765, 0.862], ["Ta", 0.7296, 0.856, 0.4076], ["Ca", 0.3848, 0.236, 0.0461], ["O", 0.2245, 0.6348, 0.7185], ["Ta", 0.3014, 0.9953, 0.5676], ["O", 0.1588, 0.9156, 0.2536], ["Ca", 0.179, 0.2406, 0.6838], ["O", 0.3753, 0.9345, 0.4456], ["O", 0.0983, 0.2322, 0.317], ["Ca", 0.3816, 0.0009, 0.8597], ["O", 0.5187, 0.3751, 0.1143], ["O", 0.0717, 0.1889, 0.0533], ["Ta", 0.4206, 0.3377, 0.7978], ["O", 0.0303, 0.4169, 0.9831], ["O", 0.7722, 0.1158, 0.6873], ["O", 0.212, 0.5889, 0.9437], ["O", 0.8651, 0.2562, 0.3959], ["O", 0.2491, 0.1476, 0.5343], ["O", 0.7788, 0.9129, 0.8475], ["Ca", 0.8108, 0.4237, 0.2496], ["O", 0.9197, 0.7608, 0.1421], ["O", 0.9719, 0.4647, 0.3675], ["O", 0.4201, 0.9775, 0.674], ["O", 0.715, 0.3332, 0.6594], ["O", 0.0444, 0.7195, 0.3485], ["Ca", 0.5116, 0.04, 0.3402], ["Ca", 0.8907, 0.5518, 0.9206], ["Ca", 0.3496, 0.5254, 0.1623], ["Ta", 0.1315, 0.0952, 0.9246], ["O", 0.1667, 0.4196, 0.4667], ["O", 0.7666, 0.6197, 0.3115], ["Ca", 0.5758, 0.5701, 0.3717], ["Ta", 0.9106, 0.2434, 0.9928], ["O", 0.2914, 0.8165, 0.8621], ["Ca", 0.3194, 0.8138, 0.3007], ["O", 0.4643, 0.6987, 0.7407], ["Ca", 0.4953, 0.8012, 0.5825], ["O", 0.0015, 0.1944, 0.8558], ["O", 0.2499, 0.3774, 0.0696], ["O", 0.171, 0.5316, 0.2459], ["Ca", 0.6761, 0.2126, 0.8232], ["Ta", 0.5279, 0.2997, 0.268], ["O", 0.3515, 0.7278, 0.1409], ["Ca", 0.0164, 0.8294, 0.5173], ["O", 0.8902, 0.2935, 0.1393], ["O", 0.4817, 0.1963, 0.8741], ["O", 0.0044, 0.6742, 0.7978], ["O", 0.8274, 0.7689, 0.5031], ["O", 0.2815, 0.656, 0.4173], ["O", 0.099, 0.4219, 0.7661], ["Ta", 0.7068, 0.4945, 0.7018], ["O", 0.7515, 0.861, 0.2517], ["O", 0.3877, 0.1881, 0.2309], ["O", 0.5111, 0.9103, 0.9728], ["Ca", 0.1913, 0.1047, 0.1992], ["Ta", 0.7578, 0.6976, 0.1665], ["Ca", 0.9066, 0.2972, 0.7159], ["O", 0.1848, 0.8855, 0.6013], ["O", 0.5006, 0.9075, 0.1977], ["O", 0.5832, 0.7795, 0.417], ["Ta", 0.7964, 0.952, 0.6996], ["O", 0.1981, 0.0627, 0.7845], ["O", 0.7935, 0.1201, 0.9914], ["Ta", 0.1412, 0.5784, 0.3882]]}, "run_times": ["r²SCAN and HSE06 on the channel's crystal in our DFT code (4 atoms): 11 s on 16 vCPUs (Intel Xeon).", "melt, quench and vibrations of the glass with PET-MAD, 6 runs (104 atoms): 1,670 to 2,508 s each on 4 vCPUs (AMD EPYC).", "r²SCAN relaxation of the glass in our DFT code, 6 runs (104 atoms): 257 to 1,081 s each on 16 vCPUs (AMD EPYC, Intel Xeon).", "levels of the glass in our DFT code, once with HSE06 and twice with dielectric-dependent PBE0, 6 runs (104 atoms): 251 to 654 s each on 16 vCPUs (AMD EPYC, Intel Xeon).", "melt and quench of the insulator on the channel with PET-MAD, 10 runs (281 atoms): 1,226 to 1,910 s each on 16 vCPUs (AMD EPYC, Intel Xeon).", "r²SCAN relaxation of the stack in our DFT code, 10 runs (371 atoms): 450 to 1,004 s each on 16 vCPUs (AMD EPYC, Intel Xeon)."]}